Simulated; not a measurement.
{"material": "amorphous SiO₂/largely crystalline HfO₂ with an oxide layer of 50% Ca and 50% Dy", "family": "dipole layers between amorphous silica and largely crystalline hafnia", "design": {"dopant": "Ca", "codopant": "Dy", "share": 50}, "added_cations_1e14_per_cm2": {"Ca": 3.63, "Dy": 3.63}, "method": "Learned potentials made this structure. NEP89 quenched the two films, and PET-MAD relaxed them, and then, with every mass set to 25 u, melted the middle of the stack at 5000 K, held it at 3200 K for 4.5 ps, cooled it to 1400 K in 9 ps and then to 100 K, and relaxed it. r²SCAN in our DFT code at 500 eV (PAW, Γ point, dipole correction) then relaxed it for up to 12 steps, towards 0.12 eV/Å. Atoms tagged 0 stayed where the potentials put them, and those tagged 2 moved as one body. The undoped stacks' and crystalline oxides' values were calculated beforehand in our DFT code, with the same PAW files. A threshold shift is the vacuum step of a blank, which is the same stack with a layer of HfO₂, less this stack's. The learned potential is poor for open 4f shells, so it melted Y in place of Dy, and only the DFT relaxation tells the two apart. There Dy is trivalent, with its 4f electrons held in the core, so their levels are left out of the gap.", "check_against_measurements": "This method missed its check: for six elements, differences between mean shifts were 0.32 V off, where 0.25 was allowed and predicting no change gives 0.44. That supports a large change's direction, and not its size. The other quantities are unchecked. No measured shift was compared for Ca. Measured with Dy alone, in other stacks: about −0.25 V from a 1 nm cap, of which an unknown share reached the interface (Van Elshocht et al., Journal of Vacuum Science and Technology B 27, 209, 2009).", "limits": "There is no silicon channel, gate metal or fixed charge, and the layer was put at the interface by hand. The potentials have no explicit long-range electrostatics. PET-MAD's energies favour large dipoles more than r²SCAN's do, so it probably exaggerates differences between layers. The slab's free faces can set its gap. The melt's height is fixed by an assumed volume for each oxide, which the added thickness mostly repeats.", "note": "This is one small glass. Its step scatters from glass to glass by 0.6 to 1.2 V, depending on the layer, so only the mean of many is a prediction. A state's shares are as our DFT code divides it among the atoms, and another division would give other shares.", "caution": "Some of these results are doubtful; see the notes after them.", "zero_of_the_shifts": "The blank only adds HfO₂ to HfO₂, which should shift nothing, yet its vacuum step lies 0.26 ± 0.05 V from that of the stack with no layer, for an unknown cause. So the zero of these shifts is unsure by about that much, and those from the blank were mostly more negative than the measured ones.", "threshold_shift_of_all_cells_V": {"mean": -0.68, "standard_error": 0.082, "cells": 128, "mean_from_the_stack_with_no_layer": -0.415}, "r2SCAN": {"vacuum_step_hafnia_less_silica_eV": -1.663, "slab_gap_eV": 3.56, "highest_filled_state_shares": {"O": 0.95, "Si": 0.04, "Hf": 0.0, "Ca": 0.01, "Dy": 0.0}, "lowest_empty_state_shares": {"O": 0.4, "Si": 0.0, "Hf": 0.6, "Ca": 0.0, "Dy": 0.0}, "threshold_shift_V": 0.17, "largest_force_left_eV_per_angstrom": 0.256, "dopants": {"Ca": {"effective_coordination_number": 4.81, "oxygen_bond_angstrom": 2.366, "share_of_its_oxygens_on_Si": 0.6, "share_of_its_oxygens_on_Hf": 0.45}, "Dy": {"effective_coordination_number": 5.49, "oxygen_bond_angstrom": 2.276, "share_of_its_oxygens_on_Si": 0.45, "share_of_its_oxygens_on_Hf": 0.55}}, "Si_O_Si_bridges": 41, "oxygens_on_one_Si": 14, "O_O_bonds": 0}, "HSE06_on_that_structure": {"vacuum_step_hafnia_less_silica_eV": -1.81, "slab_gap_eV": 4.583}, "structure_from_the_learned_potentials": {"cell_angstrom": [10.5, 10.5, 29.0], "elements": "O Si Si O O Si Si O O Si O O Si O O O O O Si O O O O O O O O O Si O O Si O O O Si Si O O O Si O O O Si O O Si O O Si Si Si O Si O O O O Si O O Si Si Si O Si Si O O O O Hf Hf O Hf Hf O O O Hf Hf O O O O O O O O O O Hf O O O Hf Hf Hf O O O O O O Hf O Hf O O O O O O O O O Hf Hf Hf O O O Hf O O O Hf O O Hf Hf Hf O O Hf O O Hf O O Hf O Hf O O O Ca O O Ca Dy O O Dy O Dy O Ca Dy Ca O", "tags": "100010111110100100110000101010101110111100001000010111000110101000100110121112112212122212122221121221112221121211222221211111121211212222111122111111111111111111", "positions_angstrom": [[3.233, 3.109, 14.019], [2.773, 7.508, 6.27], [5.548, 6.995, 7.074], [3.584, 1.217, 8.015], [10.376, 10.39, 10.493], [3.217, 6.475, 8.78], [9.279, 5.904, 10.607], [8.17, 4.706, 10.815], [4.812, 9.978, 9.671], [2.784, 9.431, 13.907], [8.44, 2.527, 9.218], [2.497, 7.604, 7.869], [9.761, 2.442, 13.232], [8.548, 8.969, 6.112], [0.393, 4.509, 6.848], [6.29, 8.782, 14.861], [6.854, 7.806, 7.586], [10.115, 5.268, 9.211], [3.851, 0.709, 9.534], [4.565, 6.27, 12.581], [9.142, 8.653, 8.682], [6.147, 5.694, 6.312], [2.276, 0.732, 5.882], [8.913, 0.657, 7.649], [0.768, 2.985, 12.933], [10.33, 0.14, 5.504], [2.465, 0.431, 10.383], [8.212, 4.478, 7.555], [1.455, 9.859, 11.017], [4.796, 1.503, 5.732], [8.389, 7.204, 10.487], [2.027, 4.667, 6.802], [3.094, 6.654, 10.369], [1.748, 9.619, 12.586], [4.257, 2.232, 10.1], [0.05, 9.358, 9.102], [5.265, 3.438, 9.725], [2.459, 10.305, 15.214], [4.287, 9.774, 13.347], [7.824, 4.54, 18.03], [6.69, 4.342, 7.013], [7.545, 0.778, 5.388], [4.416, 7.71, 6.117], [2.776, 3.269, 6.392], [5.922, 9.702, 13.557], [5.593, 3.934, 8.155], [2.401, 5.958, 5.834], [9.656, 5.201, 7.664], [9.346, 6.672, 7.053], [8.842, 2.33, 11.807], [8.824, 0.057, 6.117], [2.085, 3.893, 13.227], [3.765, 5.59, 11.405], [1.181, 8.556, 10.024], [1.202, 10.078, 6.209], [2.55, 5.073, 8.29], [4.798, 6.534, 8.434], [10.161, 5.808, 11.985], [4.815, 4.765, 10.477], [6.364, 1.635, 6.145], [6.462, 2.872, 10.75], [6.475, 1.238, 7.728], [8.064, 3.158, 10.643], [3.366, 1.736, 6.499], [7.773, 1.135, 8.711], [0.888, 9.844, 7.8], [1.859, 6.663, 14.966], [8.456, 7.984, 7.377], [6.737, 3.186, 5.9], [2.76, 7.812, 14.259], [7.574, 0.173, 9.978], [1.851, 8.677, 5.616], [6.169, 5.996, 18.265], [4.516, 2.215, 23.186], [0.813, 9.761, 17.853], [8.034, 3.201, 19.493], [1.161, 8.653, 19.504], [2.765, 1.066, 23.61], [9.733, 9.669, 19.895], [5.688, 2.203, 16.641], [2.763, 10.132, 22.083], [6.269, 10.131, 22.081], [8.417, 7.161, 18.242], [4.516, 3.468, 21.604], [4.621, 10.136, 17.881], [6.268, 8.758, 23.551], [9.766, 8.757, 23.562], [8.027, 8.72, 21.599], [4.493, 4.659, 18.011], [2.764, 6.319, 23.611], [8.224, 1.951, 17.72], [4.516, 0.743, 21.795], [9.764, 4.877, 22.087], [8.015, 5.996, 21.791], [6.267, 1.066, 23.609], [6.255, 7.465, 19.682], [9.788, 5.674, 13.965], [4.516, 7.465, 23.183], [2.71, 6.0, 18.316], [1.008, 8.719, 21.599], [8.018, 3.47, 21.602], [9.797, 1.984, 19.782], [6.295, 9.967, 19.904], [2.802, 7.434, 19.764], [1.015, 0.746, 21.794], [2.762, 4.879, 22.089], [4.514, 5.993, 21.796], [1.139, 3.104, 19.342], [6.256, 4.636, 19.987], [6.267, 3.507, 23.557], [2.744, 9.919, 19.879], [8.018, 0.746, 21.791], [9.394, 5.216, 16.107], [4.463, 7.2, 17.994], [1.015, 3.468, 21.607], [2.762, 8.758, 23.551], [6.266, 6.318, 23.61], [8.018, 2.213, 23.185], [6.266, 4.88, 22.086], [7.863, 8.684, 19.48], [4.517, 8.718, 21.599], [8.159, 6.687, 14.017], [1.132, 4.522, 17.978], [6.308, 0.812, 17.882], [6.53, 0.723, 13.424], [0.774, 1.836, 17.697], [2.773, 4.594, 19.973], [8.017, 7.465, 23.182], [2.997, 2.182, 18.956], [9.762, 3.505, 23.561], [9.767, 0.659, 18.269], [4.52, 3.339, 19.538], [1.012, 7.466, 23.184], [6.522, 6.101, 16.31], [9.763, 6.314, 23.611], [9.766, 10.127, 22.085], [9.766, 1.062, 23.612], [1.013, 5.994, 21.795], [4.505, 8.686, 19.404], [9.714, 4.576, 19.846], [7.972, 9.89, 17.778], [9.797, 5.598, 17.993], [2.766, 3.508, 23.562], [1.015, 2.212, 23.189], [2.658, 6.078, 16.244], [6.715, 8.965, 12.319], [1.56, 5.238, 14.077], [6.446, 8.517, 10.123], [9.07, 3.636, 14.105], [2.664, 4.482, 11.844], [4.225, 3.907, 15.845], [7.583, 3.781, 15.893], [0.317, 7.154, 15.019], [5.99, 4.206, 14.437], [6.023, 6.527, 14.118], [6.186, 2.108, 19.436], [2.553, 0.456, 17.287], [9.598, 0.931, 13.688], [8.177, 7.927, 15.953], [8.352, 0.026, 12.063], [5.264, 2.572, 12.963], [0.753, 6.998, 18.396]]}, "structure_after_r2SCAN": {"cell_angstrom": [10.5, 10.5, 29.0], "elements": "O Si Si O O Si Si O O Si O O Si O O O O O Si O O O O O O O O O Si O O Si O O O Si Si O O O Si O O O Si O O Si O O Si Si Si O Si O O O O Si O O Si Si Si O Si Si O O O O Hf Hf O Hf Hf O O O Hf Hf O O O O O O O O O O Hf O O O Hf Hf Hf O O O O O O Hf O Hf O O O O O O O O O Hf Hf Hf O O O Hf O O O Hf O O Hf Hf Hf O O Hf O O Hf O O Hf O Hf O O O Ca O O Ca Dy O O Dy O Dy O Ca Dy Ca O", "tags": "100010111110100100110000101010101110111100001000010111000110101000100110121112112212122212122221121221112221121211222221211111121211212222111122111111111111111111", "positions_angstrom": [[3.12, 3.038, 13.666], [2.773, 7.508, 6.27], [5.548, 6.995, 7.074], [3.584, 1.217, 8.015], [10.322, 10.421, 10.42], [3.217, 6.475, 8.78], [9.224, 5.909, 10.49], [8.613, 4.512, 11.19], [4.702, 9.934, 9.67], [2.656, 9.422, 13.718], [8.435, 2.524, 9.236], [2.497, 7.604, 7.869], [9.668, 2.222, 13.158], [8.548, 8.969, 6.112], [0.393, 4.509, 6.848], [6.097, 8.64, 14.642], [6.854, 7.806, 7.586], [10.115, 5.268, 9.211], [3.82, 0.718, 9.526], [4.034, 5.902, 12.747], [9.142, 8.653, 8.682], [6.147, 5.694, 6.312], [2.276, 0.732, 5.882], [8.913, 0.657, 7.649], [0.645, 2.724, 12.697], [10.33, 0.14, 5.504], [2.411, 0.546, 10.356], [8.212, 4.478, 7.555], [1.399, 9.955, 10.948], [4.796, 1.503, 5.732], [8.001, 6.83, 10.074], [2.027, 4.667, 6.802], [3.05, 6.661, 10.363], [1.576, 9.737, 12.508], [4.363, 2.183, 10.127], [0.05, 9.358, 9.102], [5.266, 3.473, 9.717], [2.362, 10.29, 15.008], [4.151, 9.753, 13.117], [7.527, 4.569, 17.59], [6.69, 4.342, 7.013], [7.545, 0.778, 5.388], [4.416, 7.71, 6.117], [2.776, 3.269, 6.392], [5.76, 9.538, 13.331], [5.593, 3.934, 8.155], [2.401, 5.958, 5.834], [9.656, 5.201, 7.664], [9.346, 6.672, 7.053], [8.695, 2.041, 11.788], [8.824, 0.057, 6.117], [1.904, 3.725, 12.898], [3.495, 5.433, 11.338], [1.198, 8.606, 10.013], [1.202, 10.078, 6.209], [2.55, 5.073, 8.29], [4.798, 6.534, 8.434], [10.158, 6.336, 11.746], [4.696, 4.759, 10.468], [6.364, 1.635, 6.145], [6.499, 3.063, 10.733], [6.475, 1.238, 7.728], [8.114, 3.095, 10.7], [3.366, 1.736, 6.499], [7.773, 1.135, 8.711], [0.888, 9.844, 7.8], [1.696, 6.582, 14.518], [8.456, 7.984, 7.377], [6.737, 3.186, 5.9], [2.58, 7.804, 13.943], [7.514, 0.138, 9.942], [1.851, 8.677, 5.616], [5.844, 5.988, 17.788], [4.172, 2.24, 22.682], [0.455, 9.789, 17.366], [7.69, 3.204, 19.01], [0.816, 8.68, 19.001], [2.421, 1.091, 23.106], [9.392, 9.704, 19.41], [5.46, 2.231, 16.041], [2.419, 10.157, 21.579], [5.924, 10.156, 21.577], [8.067, 7.185, 17.766], [4.172, 3.492, 21.101], [4.344, 10.182, 17.42], [5.924, 8.783, 23.047], [9.422, 8.782, 23.059], [7.683, 8.744, 21.096], [4.168, 4.65, 17.532], [2.42, 6.344, 23.108], [7.92, 1.995, 17.221], [4.172, 0.768, 21.292], [9.419, 4.902, 21.583], [7.671, 6.02, 21.288], [5.923, 1.091, 23.106], [5.926, 7.495, 19.18], [9.627, 5.635, 13.577], [4.171, 7.49, 22.679], [2.389, 6.008, 17.845], [0.664, 8.744, 21.096], [7.674, 3.494, 21.099], [9.433, 2.0, 19.323], [5.974, 9.994, 19.428], [2.476, 7.486, 19.249], [0.671, 0.771, 21.29], [2.418, 4.903, 21.586], [4.17, 6.018, 21.293], [0.771, 3.15, 18.877], [5.908, 4.662, 19.494], [5.923, 3.532, 23.054], [2.397, 9.964, 19.332], [7.674, 0.771, 21.287], [9.038, 5.361, 15.686], [4.155, 7.204, 17.51], [0.671, 3.493, 21.103], [2.418, 8.783, 23.047], [5.922, 6.342, 23.106], [7.674, 2.238, 22.681], [5.922, 4.904, 21.583], [7.518, 8.732, 18.984], [4.173, 8.743, 21.096], [8.044, 6.715, 13.615], [0.776, 4.552, 17.503], [6.008, 0.849, 17.294], [6.481, 0.499, 13.18], [0.439, 1.882, 17.265], [2.435, 4.641, 19.483], [7.673, 7.49, 22.679], [2.633, 2.214, 18.572], [9.417, 3.53, 23.057], [9.436, 0.689, 17.79], [4.18, 3.354, 19.05], [0.668, 7.491, 22.68], [6.082, 5.852, 15.796], [9.418, 6.338, 23.108], [9.422, 10.152, 21.581], [9.422, 1.087, 23.108], [0.669, 6.019, 21.292], [4.194, 8.707, 18.89], [9.392, 4.588, 19.389], [7.664, 9.922, 17.276], [9.472, 5.633, 17.559], [2.422, 3.533, 23.058], [0.671, 2.237, 22.685], [2.458, 5.978, 15.798], [6.503, 8.693, 12.131], [1.358, 5.112, 13.689], [6.292, 8.435, 9.926], [9.065, 3.508, 13.946], [2.342, 4.296, 11.448], [4.15, 4.223, 15.255], [7.369, 3.729, 15.468], [0.163, 7.081, 14.601], [6.018, 4.11, 13.832], [5.935, 6.44, 13.654], [5.835, 2.144, 18.856], [2.248, 0.515, 17.002], [9.484, 0.727, 13.669], [8.099, 7.938, 15.536], [8.276, -0.186, 11.984], [5.142, 2.328, 12.741], [0.422, 7.031, 17.905]]}, "notes_on_the_results": {"known_limit": "Where our DFT code holds a lanthanide's 4f shell in the core, it uses pslibrary's PAW files with an added f projector. That projector was set by agreement with VASP, so a repeat in VASP isn't wholly independent. "}, "run_times": ["melt and quench of 2 cells with the learned potential PET-MAD, 64 runs (162 atoms): 2,986 to 5,353 s each on 4 vCPUs (AMD EPYC, Intel Xeon).", "r²SCAN relaxation in our DFT code, 128 runs (162 atoms): 137 to 1,012 s each on 16 vCPUs (AMD EPYC, Intel Xeon).", "HSE06 single point in our DFT code, 4 runs (162 atoms): 480 to 729 s each on 16 vCPUs (AMD EPYC)."]}